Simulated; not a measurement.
{"material": "amorphous Si₅₆N₄₄ at 2.440 g/cm³", "family": "covalent amorphous films", "design": {"base": "Si", "second": "N", "second_percent": 44, "third": null, "third_percent": 0, "fourth": null, "fourth_percent": 0, "packing": 87}, "nominal_atomic_percent": {"N": 44.0, "Si": 56.0}, "method": "Learned potentials (NEPs) cooled 6 melts of about 100 atoms (starting temperature 3400 to 3900 K) at 6 to 6.9 K/ps, at the design's density. Of several coolings of each, the amorphous one of lowest energy was annealed by the learned potential PET-MAD. The amorphous ones were 6 from NEP89. r²SCAN+rVV10 then relaxed each glass's atoms at 0 K. Springs hindered gas molecules from forming while it was hot, and where there is Si they also hinder any O from bonding to C or H. The density is an input. So fast a quench leaves far more dangling bonds than a real film has, and the composition may really crystallise or unmix. VASP then calculated the cells in r²SCAN+rVV10 at one k-point, without spin. A cell counts as relaxed if no force is over 0.15 eV/Å. A learned potential proposes how the ions follow a strain or a field, and directions in which it slides are pinned. That can leave one cell's modulus a fifth too high. The moduli are Voigt's averages, an upper bound. Neighbours are counted within 0.4 Å of the sum of their covalent radii but not across four-membered rings, and their means are over the atoms other than hydrogen. The mean bond length averages each kind of bond's median, and leaves out bonds to hydrogen. The formation energy is from the elements' crystals and molecules, whose runs had their own cutoff and k-meshes, with no correction. The electrons' responses are plain r²SCAN's. The spectrum is of independent electrons on a finer mesh, with the empty bands raised by HSE06's shift. The index is at 633 nm, from ε∞ in a finite field, with that spectrum's dispersion. A defect's absorption can pull a cell's index below √ε∞.", "check_against_measurements": {"summary": "Against measurements on deposited films, at their measured densities, this method's mean error, and its root-mean-square error in a change, were: Young's modulus 15% high and 31% (9 cases, and 4 with no value); index 31% high and 76% (10 cases, and 7 with no value); dielectric constant κ 4% low and 23% (13 cases, and 1 with no value). Over amorphous materials of all sorts, they were 1% high and 2% for 50 bond lengths, and 1% high and 13% for 53 coordination numbers. The index did no better than predicting no change. No formation energy or thermal conductivity was compared.", "properties": {"Young's modulus": {"bar": "missed, with an error in a change of 31%, against a bar of 22% and 143% for predicting no change", "least_change_taken_as_resolved": "37%"}, "dielectric constant κ": {"bar": "missed, with an error in a change of 23%, against a bar of 15% and 40% for predicting no change", "least_change_taken_as_resolved": "27%"}, "mean bond length": {"bar": "missed, with an error in a change of 2.7% among films, against a bar of 2% and 22% for predicting no change", "least_change_taken_as_resolved": "4%"}, "mean coordination number": {"bar": "missed, with an error in a change of 13% (15% among films), against a bar of 10% and 69% for predicting no change", "least_change_taken_as_resolved": "17%"}}, "failed": {"refractive index": "an error in a change of 76%, against a bar of 3.5% and 18% for predicting no change"}}, "density_g_per_cm3": {"mean": 2.44, "standard_error": 0.0, "cells": 6}, "youngs_modulus_gpa": {"mean": 165.732, "standard_error": 2.791, "cells": 6}, "refractive_index": {"mean": 2.7, "standard_error": 0.029, "cells": 3}, "static_dielectric_constant": {"mean": 10.397, "standard_error": 0.746, "cells": 3}, "mean_coordination": {"mean": 3.507, "standard_error": 0.008, "cells": 6}, "mean_bond_length_angstrom": {"mean": 1.92, "standard_error": 0.004, "cells": 6}, "formation_energy_ev_per_atom": {"mean": -0.688, "standard_error": 0.004, "cells": 6}, "pressure_gpa": {"mean": -6.245, "standard_error": 0.975, "cells": 6}, "reuss_lower_bound_on_youngs_modulus_gpa": 161.569, "neighbours": {"N": {"Si": {"number": 3.011, "median_distance_angstrom": 1.761}}, "Si": {"N": {"number": 2.366, "median_distance_angstrom": 1.761}, "Si": {"number": 1.53, "median_distance_angstrom": 2.41}}}, "notes_on_the_results": {"remarks": ["Cell 1 gave no response to a field. Its ε∞ was very uneven or far too large, as a level in the gap can make it, and is left out.", "The cells that count have small voids, as 2% of their volume lies over 2.5 Å from any atom.", "HSE06's highest filled and lowest empty levels at Γ, which may be a defect's, lie 0.64, 1.67, 0.70, 0.85 eV apart in the cells. It puts the six levels on each side of the gap 0.50 eV further apart, on average, than r²SCAN does.", "The cells' own indices are 2.729, 2.734, 2.640.", "These cells' mean spectrum absorbs at the index's wavelength (α is about 50,000 cm⁻¹), so that figure is the real part."]}, "run_times": ["melt and quenches on learned NEPs in LAMMPS, and an anneal on PET-MAD-S 1.6, 6 runs (100 atoms): 4,408 to 4,628 s each on 4 vCPUs (AMD EPYC).", "r²SCAN+rVV10 relaxation in VASP, 6 runs (100 atoms): 258 to 697 s each on 16 vCPUs (AMD EPYC, Intel Xeon).", "r²SCAN response to a field in VASP, 4 runs (100 atoms): 2,142 to 2,507 s each on 16 vCPUs (AMD EPYC).", "r²SCAN response to a field in VASP (again, by damped steps, as the Born charges had missed their sum rule), 4 runs (100 atoms): 2,549 to 8,492 s each on 16 vCPUs (AMD EPYC).", "r²SCAN+rVV10 force constants in VASP, 4 runs (100 atoms): 505 to 871 s each on 16 vCPUs (AMD EPYC).", "r²SCAN+rVV10 elastic constants in VASP, 6 runs (100 atoms): 764 to 1,198 s each on 16 vCPUs (AMD EPYC, Intel Xeon).", "HSE06 levels in VASP, 4 runs (100 atoms): 105 to 160 s each on 16 vCPUs (AMD EPYC).", "r²SCAN optical spectrum in VASP, 4 runs (100 atoms): 436 to 715 s each on 16 vCPUs (AMD EPYC, Intel Xeon)."]}